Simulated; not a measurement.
{"formula": "Ba3CoTc2O9", "space_group": "C2/m", "property": "magnetic ground state among collinear orders", "method": {"name": "r²SCAN+U (U = 2.3 eV on Co)", "program": "dft", "known_error": "On oxides and halides with a U in our tests, it told rightly whether a magnet has a net moment or is an antiferromagnet in 158 of 184, missed measured ordered moments by 0.3 μB on average, and gave an order to 10 of 11 that really have none. Its competing phases and elements may have used any of our builds. Put on one zero, their energies agreed within 0.13 meV per atom in nine of ten, but about one magnetic run in fifty ended in another state."}, "notes": ["The moments are spins alone, and a site's is that within a sphere whose radius is about 0.4 of its atom's shortest bond. That holds only a third to three quarters of a 4d or 5d ion's spin.", "A label such as O1 counts that element's sites, in the structure's order.", "With a U, an order of the d orbitals can distort a crystal far more than it really does."], "caution": "Some of these results are doubtful; see the notes after them.", "values": {"magnetic_order": "antiferromagnetic", "kind_of_order_is_decided_in_this_method": true, "net_moment_μB_per_formula_unit": 0.0, "site_moments_μB": {"Co": [2.64, -2.64], "Tc": [0.92, -0.92], "O1": [0.1, -0.1], "O4": [0.13, -0.13]}, "list_of_orders": [{"order": "the ground state's order (spins opposed in 1/3 of the Co–Tc pairs at 4.02 Å and 2/3 of the Tc–Tc pairs at 4.07 Å)", "energy_meV_per_magnetic_atom": -19.1}, {"order": "spins opposed in 1/3 of the Co–Tc pairs at 4.02 Å and 1/3 of the Tc–Tc pairs at 4.07 Å", "energy_meV_per_magnetic_atom": -14.4}, {"order": "spins opposed in 2/3 of the Co–Tc pairs at 4.02 Å and 2/3 of the Tc–Tc pairs at 4.07 Å", "energy_meV_per_magnetic_atom": -14.1}, {"order": "parallel spins", "energy_meV_per_magnetic_atom": 0}, {"order": "spins opposed in all of the Co–Tc pairs at 4.02 Å and all of the Tc–Tc pairs at 4.07 Å", "energy_meV_per_magnetic_atom": 6.0}, {"order": "Co opposed to Tc (spins opposed in all of the Co–Tc pairs at 4.02 Å and none of the Tc–Tc pairs at 4.07 Å)", "energy_meV_per_magnetic_atom": 15.3}]}, "structure": {"cell": {"a": 9.783, "b": 5.757, "c": 7.002, "beta": 91.28}, "sites": [["Ba", "2a", 0, 0, 0], ["Ba", "4i", 0.3317, 0, 0.3402], ["Co", "2c", 0, 0, 0.5], ["Tc", "4i", 0.3347, 0, 0.8329], ["O", "2b", 0, 0.5, 0], ["O", "4e", 0.25, 0.25, 0], ["O", "4i", 0.174, 0, 0.6792], ["O", "8j", 0.0854, 0.2604, 0.3238]], "relaxed_in": "r²SCAN+U (U = 2.3 eV on Co)", "starting_structure": "a calculated one from the Alexandria database"}, "ground_state": {"method": "r²SCAN+U", "program": "dft", "energy_above_hull_meV_per_atom": 1}, "notes_on_the_results": {"notes": ["By their coarse meshes of k-points, the list's energies can be several meV off.", "The crystal's relaxation began in space group P-3m1 with 15 atoms in the primitive cell, and didn't keep that symmetry.", "Spins are parallel out to 3.95 Å, and opposed in all of the Co–Tc pairs at 3.98 Å and in none at 4.06 Å. The spins form (100) layers 1.7 Å apart, three up and three down. The pairs that O bridges at over 140° are Tc–O–Tc at 3.95 Å (180°) and 4.08 Å (180°), 2/3 opposed; and Co–O–Tc at 3.98 Å (178°) and 4.06 Å (179°), 1/3 opposed.", "This is the lowest state found from ten collinear starts. The list's distances and energies, per Co or Tc atom, are from rougher runs with fewer k-points, on the structure relaxed from parallel spins. With the two compared states relaxed and with the full k-points, this state lies 38 meV per Co or Tc atom below parallel spins. The list leaves out further states, from −6.2 up.", "This order ends lower than in the list, after a relaxation that strains the crystal by up to 1.8%.", "The electrons with a U may settle in several states, and this is the lowest that a search found in this cell. The orbitals with a U have less symmetry than the starting structure, and the atoms were free to follow. A run that starts from free atoms' orbitals, with high parallel spins, ends instead in another metallic state. That lies 43 meV per atom above the lowest state that a search of the orbitals finds, with both on a starting guess that a learned potential had relaxed and DFT hadn't.", "The crystal comes out as a metal with its U, which suits insulators: a U favours moments, and an order of charges or orbitals that would open a gap can be missed."]}}